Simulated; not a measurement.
{"formula": "SrAcON", "space_group": "P4/mmm", "property": "spin–orbit splittings at the band edges", "method": {"name": "r²SCAN with spin–orbit coupling", "program": "dft", "known_error": "In our tests on 11 semiconductors with no atom heavier than tellurium, r²SCAN's split-off energies were typically 5% under the measured ones (in Carrier and Wei, arXiv:cond-mat/0403409), while its gaps are usually too narrow, and its spin splittings have had only one test against measurement (Sakano et al., arXiv:1205.3005)."}, "notes": ["The bands, and so the gap, were made self-consistent with spin–orbit coupling, with no atom moved.", "The remaining notes are on the crystal's structure and ground state.", "With spin–orbit coupling a gap in r²SCAN is usually too narrow, so it needn't be nearer the real one than the gap without."], "caution": "The crystal's structure or ground state is in some doubt; see the notes after the results.", "values": {"r²SCAN_gap_without_the_coupling_eV": 0.34, "r²SCAN_gap_with_the_coupling_eV": 0.0}, "structure": {"cell": {"a": 3.817, "c": 5.326}, "sites": [["Sr", "1a", 0, 0, 0], ["Ac", "1d", 0.5, 0.5, 0.5], ["O", "1c", 0.5, 0.5, 0], ["N", "1b", 0, 0, 0.5]], "relaxed_in": "r²SCAN", "starting_structure": "a calculated one from the Open Quantum Materials Database"}, "ground_state": {"method": "r²SCAN", "program": "dft", "energy_above_hull_meV_per_atom": 32, "magnetic_order": "none"}, "notes_on_the_results": {"notes": ["With the coupling any gap is under 0.05 eV in this functional, so there are no band edges to tell of.", "HSE06 with the coupling keeps a gap, of 0.56 eV.", "The remaining notes are on the crystal's structure and ground state.", "In r²SCAN, a gap as narrow as this crystal's is often half the real one, or less."]}, "run_times": {"this_property": ["r²SCAN+SOC single point with band energies (4 atoms, 245 k-points, with a search for the band edges over many further k-points): 23 s on 16 vCPUs (Intel Xeon)."]}}